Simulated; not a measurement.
{"formula": "Y6ZnTe5", "space_group": "C2/m", "property": "electric field gradients and quadrupole couplings", "method": {"name": "r²SCAN+rVV10", "program": "dft", "known_error": "In our tests on 74 crystals, 83 quadrupole couplings of various elements lay typically 10% from the measured ones, and within 25% four times in five, though small ones can be far off."}, "notes": ["The gradients are for atoms at rest. Vzz is the tensor's principal value of largest size. A coupling is the size of eQVzz/h, for the isotope's tabulated quadrupole moment Q (Stone, IAEA, INDC(NDS)-0833, 2021). A site's number counts its element's sites in the structure's order.", "Spin–orbit coupling is left out, which can move the gradients at and beside Te. In our tests it moved some heavy elements' by next to nothing, and Bi's in Bi₂Se₃ by over half."], "caution": "Some of these results are doubtful; see the notes after them.", "values": {"sites": {"Y1": {"Vzz_1e21_V_per_m2": -3.73, "asymmetry": 0.01}, "Y2": {"Vzz_1e21_V_per_m2": -3.92, "asymmetry": 0.07}, "Zn": {"Vzz_1e21_V_per_m2": 0.5, "asymmetry": 0.76, "Vzz_axis": "along b", "isotope": "67Zn", "quadrupole_coupling_size_MHz": 1.48, "highest_NQR_line_MHz": 0.408}, "Te1": {"Vzz_1e21_V_per_m2": 8.59, "asymmetry": 0.13}, "Te2": {"Vzz_1e21_V_per_m2": -0.94, "asymmetry": 0.66}, "Te3": {"Vzz_1e21_V_per_m2": -4.64, "asymmetry": 0.14}}}, "structure": {"cell": {"a": 7.503, "b": 12.961, "c": 7.482, "beta": 109.44}, "sites": [["Y", "4i", 0.2263, 0, 0.7609], ["Y", "8j", 0.2302, 0.1539, 0.2313], ["Zn", "2a", 0, 0, 0], ["Te", "2d", 0, 0.5, 0.5], ["Te", "4g", 0, 0.3356, 0], ["Te", "4h", 0, 0.1769, 0.5]], "relaxed_in": "r²SCAN+rVV10", "starting_structure": "a calculated one from the Alexandria database"}, "ground_state": {"method": "r²SCAN+rVV10", "program": "dft", "energy_above_hull_meV_per_atom": 0, "magnetic_order": "none"}, "notes_on_the_results": {"notes": ["At Zn, a coarser mesh of k-points changes the gradient by 7%.", "At Y1, Y2, Te1, Te2 and Te3, a coarser mesh of k-points may change the gradient by up to a quarter, or by 0.04 × 10²¹ V/m² where it is small."]}, "run_times": {"this_property": ["r²SCAN+rVV10 single point with electric field gradients, 2 runs (12 atoms): 19 s (288 k-points) and 34 s (576 k-points) on 16 vCPUs (AMD EPYC)."]}}